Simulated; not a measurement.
{"formula": "K3GdF6", "space_group": "P2_1/c", "property": "the optical frequencies, with the atoms that move in each", "method": {"name": "lattice dynamics at Γ, starting from the crystal as relaxed in PBE+D3", "program": "our DFT code", "run_in": "PBE+D3", "as_run": ["Our DFT code calculated the vibrations at Γ by perturbation theory in PBE+D3, for the relaxed crystal, in its magnetic order."], "in_general": "The harmonic frequencies at the zone centre of the primitive cell are calculated in the ground state's own method and magnetic order, for a metal or an insulator. They leave out the longitudinal shift, anharmonicity and the rest of the zone, so they can't show that a crystal is stable. Against 15 or more crystals' measurements, r²SCAN's and HSE06's highest frequency was typically 2 or 3% off, more if soft. Our DFT code gives the force constants, or VASP the forces on displaced atoms, from which our own scripts take them. The scripts impose the crystal's symmetry and the acoustic sum rule, and find the modes."}, "notes": ["Our DFT code calculated the vibrations at Γ by perturbation theory in PBE+D3, for the relaxed crystal, in its magnetic order."], "values": {"lowest_optical_vibration_at_Γ_in_cm⁻¹": 28, "highest_vibration_at_Γ_without_the_longitudinal_shift_in_cm⁻¹": 446}, "structure": {"cell": {"a": 6.369, "b": 6.632, "c": 10.995, "beta": 124.27}, "sites": [["K", "2a", 0, 0, 0], ["K", "4e", 0.2251, 0.054, 0.7436], ["Gd", "2d", 0.5, 0, 0.5], ["F", "4e", 0.1637, 0.1793, 0.4469], ["F", "4e", 0.2506, 0.7273, 0.4224], ["F", "4e", 0.3973, 0.0653, 0.2736]], "relaxed_in": "PBE+D3", "starting_structure": "a calculated one from the Materials Project"}, "notes_on_the_results": {"notes": ["Optical vibrations at Γ in cm⁻¹, each with the element that has the largest share of its kinetic energy: 28 (48% F), 31 (55% F), 50 (64% F), 54 (82% F), 63 (60% Gd), 66 (82% F), 69 (39% Gd), 72 (69% K), 84 (67% F), 87 (56% K), 96 (63% F), 97 (79% K), 98 (49% K), 100 (88% K), 100 (61% F), 106 (57% K), 112 (60% K), 114 (54% F), 124 (63% K), 129 (72% F), 130 (44% K), 131 (56% K), 141 (42% K), 142 (77% K), 143 (62% K), 147 (58% K), 151 (52% K), 152 (56% F), 152 (53% K), 158 (44% K), 161 (55% F), 168 (73% K), 178 (71% F), 178 (76% F), 188 (87% F), 192 (52% F), 199 (52% F), 202 (99% F), 208 (51% F), 208 (73% F), 209 (86% F), 209 (100% F), 215 (93% F), 225 (75% F), 232 (99% F), 330 (86% F), 334 (85% F), 336 (85% F), 343 (100% F), 349 (83% F), 353 (100% F), 353 (100% F), 355 (84% F), 365 (82% F), 378 (99% F), 444 (100% F), 446 (100% F). In a polar crystal these are the transverse frequencies.", "Each element's frequency in cm⁻¹, if one of its atoms moved in every primitive cell, all in step, with the other atoms held, as a root mean square over sites and directions: K 133, Gd 165 and F 242. The root mean square of all the frequencies at Γ, with the three acoustic ones as zero, is 207 cm⁻¹."]}, "run_times": {"this_calculation": ["Our DFT code, PBE+D3 DFPT Γ-point phonons with their ground state (20 atoms, 24 k-points, spin-polarised): 5.0 min on 16 vCPUs (AMD EPYC)."]}}